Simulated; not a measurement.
{"formula": "BiMn2I8", "space_group": "C2/m", "property": "relaxed structure and formation energy", "method": {"name": "r²SCAN+U+rVV10 (U = 1.7 eV on Mn)", "program": "dft", "known_error": "On oxides and halides with a U in our tests, it missed measured formation enthalpies by 0.03 eV per atom and volumes by 2% on average. Its competing phases and elements may have used any of our builds. Put on one zero, their energies agreed within 0.13 meV per atom in nine of ten, but about one magnetic run in fifty ended in another state."}, "notes": ["A learned potential took the relaxation's first steps, and DFT finished it. No distortion of lower symmetry was looked for, except any that an order of spins or orbitals brings, so the crystal may be unstable against one.", "The values with spin–orbit coupling rest on a further run, with no atom moved and the spins started along c. All the others leave it out. In our tests on four compounds of Pb, formation energies lay 0.12 eV per atom below measured enthalpies on average without the coupling, and 0.03 below with it.", "The hull is built from a list of measured and predicted phases of these elements, in the same method. Most of those were relaxed by a learned potential and then loosely by DFT, which in a few left the potential's cell as it was.", "The energies of the metals with a U, and of O₂, F₂ and Cl₂, each have a shift that is fitted to measured formation enthalpies.", "A label such as I1 counts that element's sites, in the structure's order.", "Our list of phases has no other structure of this formula, so none was compared.", "Its gap is called direct or indirect in the zone of the magnetic cell, which is twice as large as the crystal's primitive cell and folds its bands.", "In our tests on five chlorides and bromides, the gap in r²SCAN with a U was up to 1.5 eV too narrow.", "With spin–orbit coupling a gap in r²SCAN+U+rVV10 is usually too narrow, so it needn't be nearer the real one than the gap without.", "r²SCAN+U+rVV10 can choose the wrong magnetic order, or give one to a crystal that really has none."], "caution": "Some of these results are doubtful; see the notes after them.", "structure": {"cell": {"a": 12.156, "b": 11.495, "c": 7.001, "beta": 99.95}, "sites": [["Bi", "2a", 0, 0, 0], ["Mn", "4i", 0.2199, 0, 0.6655], ["I", "4i", 0.2275, 0, 0.2811], ["I", "4i", 0.4423, 0, 0.7736], ["I", "8j", 0.1074, 0.1865, 0.7746]], "relaxed_in": "r²SCAN+U+rVV10 (U = 1.7 eV on Mn)", "before_relaxation": {"source": "a calculated one from the Alexandria database", "space_group": "C2/m", "cell": {"a": 12.539, "b": 12.507, "c": 7.253, "beta": 101.89}, "sites": [["Bi", "2a", 0, 0, 0], ["Mn", "4i", 0.2105, 0, 0.6651], ["I", "4i", 0.2211, 0, 0.3016], ["I", "4i", 0.4207, 0, 0.7873], ["I", "8j", 0.1065, 0.1691, 0.7812]]}}, "values": {"formation_energy_eV_per_atom": -0.534, "energy_above_hull_meV_per_atom": 115, "band_gap_eV": 0.77, "gap_is_direct": false, "least_direct_gap_eV": 0.92, "density_g_per_cm3": 4.6, "volume_Å3_per_atom": 43.8, "magnetic_order": "antiferromagnetic", "kind_of_order_is_decided_in_this_method": true, "net_moment_μB_per_formula_unit": 0.0, "formation_energy_with_spin_orbit_eV_per_atom": -0.497, "band_gap_with_spin_orbit_eV": 0.64, "dimensions_of_bonding": 1, "is_polar": false, "nearest_neighbours_Å": {"Mn–I": 2.68, "Bi–I": 3.08}, "neighbours": {"Bi": "6 I (4 at 3.08 and 2 at 3.10 Å) [BiI₆ octahedron, angles 85 to 95°]", "Mn": "4 I (1 at 2.68, 1 at 2.71 and 2 at 2.72 Å) [MnI₄ tetrahedron, angles 94 to 117°]", "I1": "1 Mn at 2.71 Å and 1 Bi at 3.10 Å (Mn–I–Bi 117°)", "I2": "1 Mn at 2.68 Å", "I3": "1 Mn at 2.72 Å and 1 Bi at 3.08 Å (Mn–I–Bi 83°)"}, "shortest_distances_of_other_pairs_Å": {"Bi–Mn": 3.85}, "lowest_mixture_of_other_formulas": [{"formula": "MnI2", "space_group": "P-3m1", "share_of_atoms": 0.545, "formation_energy_eV_per_atom": -0.848, "structure_is_from": "the Materials Project"}, {"formula": "BiI3", "space_group": "R-3", "share_of_atoms": 0.364, "formation_energy_eV_per_atom": -0.513, "structure_is_from": "the Materials Project"}, {"formula": "I2", "share_of_atoms": 0.091}], "energy_above_that_mixture_meV_per_atom": 115}, "notes_on_the_results": {"notes": ["Through its 6 I, Bi shares edges with 2 Mn, and corners with 2 Mn. Through its 4 I, Mn shares an edge with 1 Bi, and a corner with 1 Bi.", "The strongest bonds, judged by their lengths, form chains, and the shortest contact between those is I–I at 3.24 Å.", "The formation energy is relative to rhombohedral Bi, Mn's fitted energy and solid I₂.", "Occupations of the d shells' natural orbitals, out of 1 for each spin, with U = 1.7 eV on Mn: Mn, majority 1.00 × 4, 0.98 and minority 0.10, 0.09, 0.06, 0.04, 0.03.", "Spin–orbit coupling changes the gap by at most a third, and on average narrows the direct gaps by under a third of the least one, so the bands are taken not to be inverted by it. Its band edges weren't searched for again with spin–orbit coupling, so its gap with that may be too wide."]}, "run_times": {"relaxation_and_ground_state": ["The learned potential PET-OMat, first guess at the structure, which DFT may not use (11 atoms): 7 s on 4 vCPUs (Intel Xeon).", "r²SCAN+U+rVV10 single point (11 atoms, 24 k-points, spin-polarised): 33 s on 4 vCPUs (Intel Xeon).", "r²SCAN+U+rVV10 single point, 22 runs (spin-polarised): from 8 s (11 atoms, 48 k-points, light settings) to 49 s (22 atoms, 32 k-points, light settings) on 16 vCPUs (Intel Xeon), summing to 9.7 min.", "r²SCAN+U+rVV10 relaxation, 4 runs (spin-polarised): from 35 s (11 atoms, 90 k-points, 2 steps) to 67 s (22 atoms, 45 k-points, 6 steps) on 16 vCPUs (Intel Xeon), summing to 3.4 min.", "r²SCAN+U+rVV10 single point with band energies, 4 runs (22 atoms, spin-polarised): from 55 s (16 k-points, bands at 12 k-points) to 2.5 min (45 k-points, bands at 71 k-points) on 16 vCPUs (Intel Xeon), summing to 6.8 min.", "r²SCAN+U+rVV10+SOC single point with band energies (22 atoms, 16 k-points, bands at 12 k-points): 2.2 min on 16 vCPUs (Intel Xeon).", "Together these used 6.0 vCPU-hours."]}}